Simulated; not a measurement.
{"series": "dissociative adsorption, as the crystal changes (reaction: Ga(CH₃)₃(g) → Ga(CH₃)₂* + CH₃*; face: (110); cover of the other sites: H; site: two bonded surface atoms)", "what_changes": "the crystal", "about": "These values are gathered from the members' own records, and the series may have further members that aren't given here. A pair of members is compared in the methods that have both. The methods disagree on it if two put it in opposite orders, each by more than any stated margin, and it's otherwise too close to tell if one is within that margin. Signs are counted likewise. A percentage is null where the mean size is within the margin. Agreement between methods doesn't show that they're right.", "quantities": [{"quantity": "the adsorption energy, in eV", "methods_and_checks": ["Plane-wave PAW DFT on slabs in the DFT code, with no zero-point terms. A learned potential proposed the structures, r²SCAN+rVV10 converged them, and any other method is a single point on those. This sort of step missed our check against measurements. Against 3 measured activation energies of hydrides' and HCl's sticking on Si(001) and Ge(001), with zero-point terms added and the lowest of our mechanisms for each, r²SCAN+rVV10 was off by 0.33 eV on average (98% of their mean size), and too low in each. On the same structures the error was 0.26 eV (77%) in HSE06-D3(BJ), 0.21 eV (62%) in rev-vdW-DF2, 0.19 eV (57%) in RPBE. An apparent activation energy of sticking is only a rough measure of the saddle's energy from the gas. RPBE has no dispersion term, so can put a state that dispersion binds, as it does a large adsorbed molecule, far too high. The methods' agreement is therefore also counted without it. A value “on a cluster” is a hybrid's on the slab, corrected to the named method on a cluster that is cut from it, and so isn't independent of that hybrid's."], "members": [{"member": "Ge, at two bonded surface atoms (bare Ge and bare Ge)", "r²SCAN+rVV10": -0.65, "HSE06-D3(BJ)": -0.71, "rev-vdW-DF2": -0.51, "RPBE": 0.15, "ωB97M-V on a cluster": -0.66}, {"member": "Si, at two bonded surface atoms (bare Si and bare Si)", "note": "Its own record lists a doubt.", "r²SCAN+rVV10": -0.73, "CCSD(T) on a cluster": -0.7, "HSE06-D3(BJ)": -0.78, "rev-vdW-DF2": -0.66, "RPBE": 0.09, "ωB97M-V on a cluster": -0.71}], "agreement": {"margin": 0.03, "all methods but RPBE and ωB97M-V on a cluster and CCSD(T) on a cluster": {"on_each_member's_sign": {"agree": 2, "disagree": 0}, "on_each_pair's_order": {"agree": 1, "disagree": 0}}, "all methods": {"on_each_member's_sign": {"agree": 0, "disagree": 2}, "on_each_pair's_order": {"agree": 1, "disagree": 0}}, "HSE06-D3(BJ) against r²SCAN+rVV10": {"on_each_member's_sign": {"agree": 2, "disagree": 0}, "on_each_pair's_order": {"agree": 1, "disagree": 0}, "mean_difference": -0.055, "mean_absolute_difference_as_percent_of_the_mean_size": 8.0, "mean_absolute_difference_in_changes_between_members_as_percent_of_their_mean_size": 12.5}, "rev-vdW-DF2 against r²SCAN+rVV10": {"on_each_member's_sign": {"agree": 2, "disagree": 0}, "on_each_pair's_order": {"agree": 1, "disagree": 0}, "mean_difference": 0.105, "mean_absolute_difference_as_percent_of_the_mean_size": 15.2, "mean_absolute_difference_in_changes_between_members_as_percent_of_their_mean_size": 87.5}, "RPBE against r²SCAN+rVV10": {"on_each_member's_sign": {"agree": 0, "disagree": 2}, "on_each_pair's_order": {"agree": 1, "disagree": 0}, "mean_difference": 0.81, "mean_absolute_difference_as_percent_of_the_mean_size": 117.4, "mean_absolute_difference_in_changes_between_members_as_percent_of_their_mean_size": 25.0}, "ωB97M-V on a cluster against r²SCAN+rVV10": {"on_each_member's_sign": {"agree": 2, "disagree": 0}, "on_each_pair's_order": {"agree": 1, "disagree": 0}, "mean_difference": 0.005, "mean_absolute_difference_as_percent_of_the_mean_size": 2.2, "mean_absolute_difference_in_changes_between_members_as_percent_of_their_mean_size": 37.5}}}, {"quantity": "the reaction energy, in eV", "methods_and_checks": ["Plane-wave PAW DFT on slabs in the DFT code, with no zero-point terms. A learned potential proposed the structures, r²SCAN+rVV10 converged them, and any other method is a single point on those. This sort of step missed our check against measurements. Against 3 measured activation energies of hydrides' and HCl's sticking on Si(001) and Ge(001), with zero-point terms added and the lowest of our mechanisms for each, r²SCAN+rVV10 was off by 0.33 eV on average (98% of their mean size), and too low in each. On the same structures the error was 0.26 eV (77%) in HSE06-D3(BJ), 0.21 eV (62%) in rev-vdW-DF2, 0.19 eV (57%) in RPBE. An apparent activation energy of sticking is only a rough measure of the saddle's energy from the gas. RPBE has no dispersion term, so can put a state that dispersion binds, as it does a large adsorbed molecule, far too high. The methods' agreement is therefore also counted without it. A value “on a cluster” is a hybrid's on the slab, corrected to the named method on a cluster that is cut from it, and so isn't independent of that hybrid's."], "members": [{"member": "Ge, at two bonded surface atoms (bare Ge and bare Ge)", "r²SCAN+rVV10": -2.1, "HSE06-D3(BJ)": -2.28, "rev-vdW-DF2": -1.7, "RPBE": -0.9, "ωB97M-V on a cluster": -2.21}, {"member": "Si, at two bonded surface atoms (bare Si and bare Si)", "note": "Its own record lists a doubt.", "r²SCAN+rVV10": -2.88, "CCSD(T) on a cluster": -2.92, "HSE06-D3(BJ)": -3.0, "rev-vdW-DF2": -2.64, "RPBE": -1.78, "ωB97M-V on a cluster": -2.92}], "agreement": {"margin": 0.03, "all methods but RPBE and ωB97M-V on a cluster and CCSD(T) on a cluster": {"on_each_member's_sign": {"agree": 2, "disagree": 0}, "on_each_pair's_order": {"agree": 1, "disagree": 0}}, "all methods": {"on_each_member's_sign": {"agree": 2, "disagree": 0}, "on_each_pair's_order": {"agree": 1, "disagree": 0}}, "HSE06-D3(BJ) against r²SCAN+rVV10": {"on_each_member's_sign": {"agree": 2, "disagree": 0}, "on_each_pair's_order": {"agree": 1, "disagree": 0}, "mean_difference": -0.15, "mean_absolute_difference_as_percent_of_the_mean_size": 6.0, "mean_absolute_difference_in_changes_between_members_as_percent_of_their_mean_size": 7.7}, "rev-vdW-DF2 against r²SCAN+rVV10": {"on_each_member's_sign": {"agree": 2, "disagree": 0}, "on_each_pair's_order": {"agree": 1, "disagree": 0}, "mean_difference": 0.32, "mean_absolute_difference_as_percent_of_the_mean_size": 12.9, "mean_absolute_difference_in_changes_between_members_as_percent_of_their_mean_size": 20.5}, "RPBE against r²SCAN+rVV10": {"on_each_member's_sign": {"agree": 2, "disagree": 0}, "on_each_pair's_order": {"agree": 1, "disagree": 0}, "mean_difference": 1.15, "mean_absolute_difference_as_percent_of_the_mean_size": 46.2, "mean_absolute_difference_in_changes_between_members_as_percent_of_their_mean_size": 12.8}, "ωB97M-V on a cluster against r²SCAN+rVV10": {"on_each_member's_sign": {"agree": 2, "disagree": 0}, "on_each_pair's_order": {"agree": 1, "disagree": 0}, "mean_difference": -0.075, "mean_absolute_difference_as_percent_of_the_mean_size": 3.0, "mean_absolute_difference_in_changes_between_members_as_percent_of_their_mean_size": 9.0}}}]}